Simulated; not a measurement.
{"formula": "MgTiNiIr", "space_group": "F-43m", "property": "magnetic moments under pressure", "method": {"name": "r²SCAN, from cells of slightly less and more volume with the shape and atoms relaxed, at 0 K", "program": "dft", "known_error": "In our tests of r²SCAN on three strongly magnetic metals, the net moment's fall with pressure was within 12% of the measured one in two of them, but three times too small in YFe₂, and in 29 crystals whose d ln m/d ln V was 1 or more, another meta-GGA found no magnetic order in half, and typically differed by a factor of two in the rest."}, "notes": ["The values leave out spin–orbit coupling."], "caution": "The crystal's structure or ground state is in some doubt; see the notes after the results.", "structure": {"cell": {"a": 6.086}, "sites": [["Mg", "4a", 0, 0, 0], ["Ti", "4b", 0.5, 0.5, 0.5], ["Ni", "4c", 0.25, 0.25, 0.25], ["Ir", "4d", 0.75, 0.75, 0.75]], "relaxed_in": "r²SCAN", "starting_structure": "a calculated one from the Alexandria database"}, "values": {"log_moment_slope_with_log_volume": 5.39, "hydrostatic_bulk_modulus_GPa": 170}, "ground_state": {"method": "r²SCAN", "program": "dft", "energy_above_hull_meV_per_atom": 36, "magnetic_order": "ferromagnetic", "kind_of_order_is_decided_in_this_method": false}, "notes_on_the_results": {"notes": ["With 2% less and more volume (steps of 0.02 in ln V), and the shape and atoms relaxed, in the same magnetic order, the pressure changes by +3.54 and −3.24 GPa, which is a bulk modulus of 170 GPa.", "The integral of the spin density's size, which is 0.16 μB per atom, changes by −11.26% when squeezed and by +10.28% when stretched, so d ln m/d ln V is 5.39. The net moment changes by −0.053 and +0.047 μB per formula unit.", "The remaining notes are on the crystal's structure and ground state.", "The magnetic order is undecided, since the lowest states are too close to rank with confidence. DFT often gives a metal weak moments that the real one lacks, so this one's may not be real."]}, "run_times": {"this_property": ["r²SCAN relaxation in a fixed cell, 3 runs (4 atoms, 16×16×16 k-mesh, spin-polarised, 1 step): 9 to 11 s each on 16 vCPUs (AMD EPYC), summing to 29 s."]}}